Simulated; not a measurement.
{"formula": "Cs3Er2PuS6", "space_group": "C2/m", "property": "refractive index and optical absorption", "method": {"name": "r²SCAN+rVV10 by independent particles, moved to HSE06's gap, without excitons, local fields, phonons or spin–orbit coupling", "program": "Our DFT code (and our DFT code for the ground state's spin–orbit coupling)", "known_error": "We have no test on magnets or with 4f electrons held in the core, and in our tests on 54 other crystals with direct gaps over 1.2 eV, it missed the refractive index measured below the gap by 3% on average."}, "notes": ["Spin–orbit coupling, which is left out, splits a partly filled f shell, and may change the gap and this spectrum markedly.", "The onsets share the error of HSE06's gap. We have no test on such magnets, and in our tests on four magnetic dioxides of actinides HSE06 missed the measured gap by 0.3 eV on average.", "Coordinates of k are in the reciprocal axes of the conventional cell.", "The remaining notes are on the crystal's structure and ground state.", "Er is calculated as trivalent, with its 4f electrons held in the core, so their moment and levels are left out. Its PAW file is pslibrary's, regenerated with an added f projector that was set by agreement with VASP.", "A partly filled 5f shell has several states in r²SCAN, and a calculation can end in one that is up to 0.1 eV per atom above the lowest, with another gap and another ranking of the magnetic orders.", "r²SCAN puts the filled 5f levels of plutonium too high and the empty ones too low, so the real gap may be much wider than r²SCAN's.", "With spin–orbit coupling a gap in r²SCAN+rVV10 is usually too narrow, so it needn't be nearer the real one than the gap without.", "r²SCAN+rVV10 can choose the wrong magnetic order, or give one to a crystal that really has none."], "caution": "Some of these results are doubtful; see the notes after them.", "structure": {"cell": {"a": 7.032, "b": 12.231, "c": 8.341, "beta": 106.39}, "sites": [["Cs", "2a", 0, 0, 0], ["Cs", "4g", 0, 0.3342, 0], ["Er", "4h", 0, 0.1667, 0.5], ["Pu", "2d", 0, 0.5, 0.5], ["S", "4i", 0.2193, 0, 0.6819], ["S", "8j", 0.231, 0.329, 0.6823]], "relaxed_in": "r²SCAN+rVV10", "starting_structure": "a calculated one from the Alexandria database"}, "values": {"refractive_index_at_long_wavelengths": 2.11, "electronic_permittivity": 4.46, "refractive_index_at_589_nm": 2.19, "refractive_index_at_589_nm_by_polarisation": {"nearly perpendicular to the ab plane": 2.12, "at 6° from a": 2.23, "along b": 2.23}, "birefringence_at_long_wavelengths": 0.087, "birefringence_at_589_nm": 0.114, "abbe_number": null, "onset_of_direct_absorption_at_1_per_μm_eV": 2.71, "onset_above_band_gap_eV": 0.45, "onset_of_direct_absorption_at_10_per_μm_eV": 4.4, "direct_absorption_at_589_nm_per_μm": 0, "efficiency_of_an_ideal_solar_cell_0.5_μm_thick_by_direct_absorption_percent": 6.0}, "ground_state": {"method": "r²SCAN+rVV10", "program": "Our DFT code, and our DFT code for spin–orbit coupling", "energy_above_hull_meV_per_atom": 4, "magnetic_order_without_4f_moments": "ferromagnetic", "kind_of_order_is_decided_in_this_method": false}, "notes_on_the_results": {"notes": ["Every transition is moved up by 1.64 eV, which makes the least direct gap 2.62 eV, as in HSE06. The band gap in HSE06 is 2.26 eV, and without phonons nothing is absorbed between the two.", "The transition across r²SCAN+rVV10's least direct gap, at the zone-boundary point k = (0, 1, 0.5), is forbidden or nearly so: its Kane energy 2|p|²/m is under 0.01 eV. The first transition at that point whose mean Kane energy is 1 eV or more lies 1.62 eV higher.", "Some polarisation reaches 1 per μm at 2.70 eV, and at 3.00 eV all of them do, a spread of 0.30 eV. The first polarisation lies along b and the last nearly perpendicular to the ab plane, 90° apart. In between, the strongest absorption falls back to 1.2 per μm, at 2.92 eV.", "Up to 10 eV, the mean ε₂, smoothed by 0.1 eV, has peaks of 4.4 at 6.4 eV and 7.4 at 9.0 eV.", "The mean index rises by 0.0779 from 656 to 486 nm, for an Abbe number of 15.3, which doesn't count, since the crystal absorbs at or near those wavelengths.", "The mean indices, the absorption, its onsets and the efficiency are from n and k averaged over the three principal polarisations, whose permittivities are the eigenvalues of the complex tensor. The electronic permittivity is the mean of those eigenvalues in the static limit, and so needn't be the mean index squared.", "Sunlight (AM1.5G) offers 9.6 mA/cm² above the band gap of 2.26 eV, of which a film 500 nm thick on a mirror, with no reflection at its front, absorbs 3.3 by direct transitions. With only the radiative loss of a perfect absorber with that gap, a film's efficiency would be 6.0%. With so indirect a gap a real film also absorbs with a phonon's help, as silicon does, and could be far more efficient. That is as uncertain as the absorption near the edge.", "The shift exceeds the gap that it corrects, so the strength of the absorption near the edge is uncertain. Where that absorption is strong, the index is uncertain too, even at long wavelengths. In a magnet one shift for all transitions is crude, and those within an ion's own shell, which colour many such crystals, are missing. With Pu, spin–orbit coupling could lower the edge by anything from almost nothing to about 1.2 eV, and no value from this spectrum is corrected for that. If p, d or f levels of Pu form a band edge, spin–orbit coupling mixes them, which can brighten a weak or forbidden transition, though not one that parity forbids, and can shrink the spread between polarisations. The 4f electrons of Er are held in the core, so every transition from or to them is missing, and the real crystal can absorb light below these onsets. r²SCAN+rVV10 misplaces the f levels of Pu, so the transitions from or to them are unreliable.", "The remaining notes are on the crystal's structure and ground state.", "The ground state's moments on plutonium are the spins alone, without the orbital moments that spin–orbit coupling brings. The real moments on plutonium, and their order, may be quite different, or they may vanish.", "The magnetic order is undecided, since the lowest states are too close to rank with confidence. The spins lie 7.0 Å or more apart and hardly couple, so they would be paramagnetic at all but the lowest temperatures.", "The gap depends on the order: in r²SCAN+rVV10 and on the same k-points, another state, with opposed spins and no net moment, has a gap that is 0.07 eV wider.", "The earlier builds can't add it with PAW files that hold 4f electrons in the core. The runs started from the ground state's moments, but not from its filling of the f orbitals, and may have ended in another. The two runs' gaps are 0.80 eV with the coupling and 1.06 eV without it, and the gap that is given adds that change to the ground state's own. The run with the coupling was started afresh, and also from the state without it. They ended up to 0.7 meV per atom apart, and the lowest is given, though there may be lower states. The spins' common axis was held where it started, and another may be lower in energy."]}, "run_times": {"this_property": ["Our DFT code, HSE06 single point with band energies, 2 runs (12 atoms, 3×3×3 k-mesh, bands at 7 k-points, spin-polarised): 8.3 to 18 min each on 16 vCPUs.", "Our DFT code, PBEsol+U single point, 2 runs (12 atoms, 8 k-points, spin-polarised): 6 to 9 s each on 4 vCPUs (AMD EPYC).", "Our DFT code, PBEsol+U search for the lowest filling of the orbitals (12 atoms, 8 k-points, spin-polarised, light settings): 45 s on 4 vCPUs (AMD EPYC).", "Our DFT code, r²SCAN+rVV10 single point with independent-particle optics, 2 runs (12 atoms, 144 k-points, spin-polarised): 73 s (1 k-point for the optics, 42 empty bands) and 20 min (84 empty bands, k·p interpolation between the k-points) on 16 vCPUs (Intel Xeon).", "Together these used 13 vCPU-hours."]}}